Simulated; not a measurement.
{"formula": "TiSi2", "space_group": "Fddd", "property": "relaxed structure and ground state", "method": {"name": "BLYP", "program": "dft", "in_general": "The crystal is relaxed with density functional theory in a plane-wave PAW code, using BLYP, a GGA functional, with spin. DFT starts from a learned potential's guess (PET-MAD or PET-OMat) where that lies near the starting structure, and from the starting structure too where the guess goes far. A few collinear magnetic orders are tried wherever a moment survives, and the relaxation keeps the starting symmetry unless such an order lowers it. All this is at 0 K, for perfectly ordered crystals, without zero-point energy, spin–orbit coupling, a Hubbard U or long-range dispersion forces."}, "structure": {"origin_choice": 2, "cell": {"a": 4.905, "b": 8.49, "c": 8.631}, "sites": [["Ti", "8a", 0.125, 0.125, 0.125], ["Si", "16f", 0.125, 0.4618, 0.125]], "relaxed_in": "BLYP", "starting_structure": "a measured one from the Crystallography Open Database", "before_relaxation": {"space_group": "Fddd", "origin_choice": 2, "cell": {"a": 4.8, "b": 8.268, "c": 8.552}, "sites": [["Ti", "8a", 0.125, 0.125, 0.125], ["Si", "16f", 0.125, 0.4617, 0.125]]}}, "values": {"volume_Å3_per_atom": 14.98, "density_g_per_cm3": 3.85, "formation_energy_eV_per_atom": -0.236, "band_gap_eV": 0.0, "magnetic_order": "none"}, "measured": ["Measured at an unlisted temperature: a = 4.800 Å, b = 8.268 Å and c = 8.552 Å (Materials Research Society Symposia Proceedings 646 N4.3.1, 2001; COD 1532210). The relaxed volume is 5.9% larger. In the measured cell, the relaxed fractional coordinates put every atom within 0.01 Å of its measured place."], "notes_on_the_results": {"notes": ["Relaxed TiSi₂: space group Fddd, 6 atoms in the primitive cell, 14.98 Å³ per atom, 3.85 g/cm³", "Neighbours: Ti has 10 Si (4 at 2.59, 4 at 2.82 and 2 at 2.86 Å) and 4 Ti at 3.27 Å. Si has 5 Si (2 at 2.57, 1 at 2.77 and 2 at 2.86 Å) and 5 Ti (2 at 2.59, 2 at 2.82 and 1 at 2.86 Å).", "Formation energy: −0.236 eV per atom, from hcp Ti (space group P6_3/mmc) and Si (space group Fd-3m).", "Magnetism: no moments. No lower state came from starting with parallel or opposed spins.", "Band gap (BLYP): none, so it is a metal. The density of states at the Fermi level, averaged over about 0.1 eV, is 0.41 per eV per atom."]}, "run_times": {"this_calculation": ["BLYP single point, 12 runs: from 3 s (6 atoms, 7×7×7 k-mesh, light settings) to 27 s (12 atoms, 160 k-points, spin-polarised, light settings) on 4 vCPUs, summing to 2.1 min.", "BLYP single point (12 atoms, 180 k-points, spin-polarised, light settings): 4 s on 16 vCPUs (AMD EPYC).", "BLYP relaxation (6 atoms, 8×8×8 k-mesh, 8 steps): 31 s on 4 vCPUs (Intel Xeon).", "BLYP relaxation (6 atoms, 10×10×10 k-mesh, 4 steps): 5 s on 16 vCPUs (AMD EPYC).", "BLYP single point with band energies (6 atoms, 8×8×8 k-mesh, bands at 365 k-points): 4 s on 4 vCPUs (AMD EPYC).", "Together these used 13 vCPU-minutes."]}}